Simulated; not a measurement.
{"formula": "Lu2Au2Sn", "space_group": "P4_2/mnm", "property": "plasma frequency and Fermi velocity", "method": {"name": "r²SCAN", "program": "The DFT code and BoltzTraP2 26.3.1", "known_error": "In our tests on 28 metals, its plasma frequencies missed the measured ones by 13% in the median and were mostly too high, most of all in the magnets Fe and FeSn, at 1.7 and 2.6 times the measured."}, "notes": ["BoltzTraP2 interpolated the bands from 2142 irreducible k-points. The sums over the Fermi surface are at 300 K, without spin–orbit coupling. The plasma frequency is Drude's, unscreened. All electrons are taken to have one mean free path λ, which isn't calculated. Correlations that make electrons heavier are left out."], "caution": "The crystal's structure or ground state is in some doubt; see the notes after the results.", "structure": {"cell": {"a": 7.76, "c": 7.316}, "sites": [["Lu", "4f", 0.1538, 0.1538, 0], ["Lu", "4g", 0.3154, 0.6846, 0], ["Au", "8j", 0.3712, 0.3712, 0.2182], ["Sn", "4d", 0, 0.5, 0.25]], "relaxed_in": "r²SCAN", "starting_structure": "a calculated one from the Open Quantum Materials Database"}, "values": {"plasma_frequency_eV": 3.19, "rms_fermi_velocity_1e5_m_per_s": 5.65, "resistivity_times_mean_free_path_1e-16_ohm_m2": 30.3, "lowest_plasma_frequency_eV": 2.82, "highest_plasma_frequency_eV": 3.83, "resistivity_times_mean_free_path_along_best_axis_1e-16_ohm_m2": 19.9, "resistivity_times_mean_free_path_along_worst_axis_1e-16_ohm_m2": 41.0}, "ground_state": {"method": "r²SCAN", "program": "dft", "energy_above_hull_meV_per_atom": 38, "magnetic_order": "none"}, "notes_on_the_results": {"notes": ["The plasma frequency is 2.82 eV in the ab plane and 3.83 along c, with a root mean square of 3.19. On their own k-mesh, these sums have 0.27 states per eV and atom at the Fermi level.", "The resistivity times λ is 41.0 × 10⁻¹⁶ Ω m² in the ab plane and 19.9 along c, with a harmonic mean of 30.3.", "The remaining notes are on the crystal's structure and ground state.", "Learned potentials relaxed some other structures of this formula and put them higher, and DFT didn't calculate them, so one may still be lower."]}, "run_times": {"this_property": ["r²SCAN single point with band energies, 16 runs (20 atoms, 96 k-points): from 33 s (bands at 30 k-points) to 4.2 min (bands at 320 k-points) on 16 vCPUs (Intel Xeon), summing to 46 min.", "BoltzTraP2, band interpolation and Boltzmann transport, 6 runs (20 atoms, 9 bands): from 3 s (30 irreducible k-points) to 50 s (2,142 irreducible k-points) on 4 vCPUs (AMD EPYC), summing to 83 s.", "Together these used 12 vCPU-hours."]}}